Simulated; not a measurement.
{"series": "S on Sb in InSb", "what_changes": "the dopant's concentration, and with it the shape of its ordered array", "about": "These values are gathered from the members' own records, and the series may have further members that aren't given here. A pair of members is compared in the methods that have both. The methods disagree on it if two put it in opposite orders, each by more than any stated margin, and it's otherwise too close to tell if one is within that margin. Signs are counted likewise. A percentage is null where the mean size is within the margin. Agreement between methods doesn't show that they're right.", "quantities": [{"quantity": "free electrons for each dopant, with holes negative", "methods_and_checks": ["Plane-wave PAW calculations in VASP 6.6.1 (our patched build) of ordered supercells with the undoped lattice, on r²SCAN's structures (with rVV10 in a layered host), with no spin–orbit coupling. Our own script unfolds their bands onto the host's."], "members": [{"member": "1.56% of the Sb sites (2.3×10²⁰ cm⁻³)", "note": "In r²SCAN, TASK and LAK its effect on the Fermi level is uncertain.", "r²SCAN": 1.0, "TASK": 1.0, "LAK": 1.0}, {"member": "3.12% of the Sb sites (4.5×10²⁰ cm⁻³)", "note": "In HSE06, r²SCAN, TASK and LAK its effect on the Fermi level is uncertain. In r²SCAN the gap is inverted.", "HSE06": 1.0, "r²SCAN": 1.0, "TASK": 1.0, "LAK": 1.0}, {"member": "6.25% of the Sb sites (9.0×10²⁰ cm⁻³)", "note": "In HSE06, r²SCAN, TASK and LAK its effect on the Fermi level is uncertain. In r²SCAN the gap is inverted. In HSE06, r²SCAN, TASK and LAK it mixes so much with the band that its mass is rough.", "HSE06": 1.0, "r²SCAN": 1.0, "TASK": 1.0, "LAK": 1.0}], "agreement": {"margin": 0.15, "all methods": {"on_each_member's_sign": {"agree": 3, "disagree": 0}, "on_each_pair's_order": {"agree": 0, "disagree": 0, "too_close_to_tell": 3}}, "TASK against r²SCAN": {"on_each_member's_sign": {"agree": 3, "disagree": 0}, "on_each_pair's_order": {"agree": 0, "disagree": 0, "too_close_to_tell": 3}, "mean_difference": 0.0, "mean_absolute_difference_as_percent_of_the_mean_size": 0.0, "mean_absolute_difference_in_changes_between_members_as_percent_of_their_mean_size": null}, "LAK against r²SCAN": {"on_each_member's_sign": {"agree": 3, "disagree": 0}, "on_each_pair's_order": {"agree": 0, "disagree": 0, "too_close_to_tell": 3}, "mean_difference": 0.0, "mean_absolute_difference_as_percent_of_the_mean_size": 0.0, "mean_absolute_difference_in_changes_between_members_as_percent_of_their_mean_size": null}, "HSE06 against r²SCAN": {"on_each_member's_sign": {"agree": 2, "disagree": 0}, "on_each_pair's_order": {"agree": 0, "disagree": 0, "too_close_to_tell": 1}, "mean_difference": 0.0, "mean_absolute_difference_as_percent_of_the_mean_size": 0.0, "mean_absolute_difference_in_changes_between_members_as_percent_of_their_mean_size": null}}}, {"quantity": "the change in the gap between the host's band edges, at the undoped lattice, in eV", "methods_and_checks": ["Plane-wave PAW calculations in VASP 6.6.1 (our patched build) of ordered supercells with the undoped lattice, on r²SCAN's structures (with rVV10 in a layered host), with no spin–orbit coupling. Our own script unfolds their bands onto the host's. None of these functionals has the carriers' dynamical screening, which narrows a real doped crystal's gap, and only the hybrid has part of their exchange. The gap's narrowing by carriers missed our check: for Si in β-Ga₂O₃ and Zn in GaAs, HSE06 gave only about 12% of that inferred from measurements, and the meta-GGAs about 5%. For 11 isovalent dopants in tetrahedral hosts and In₂O₃, HSE06's change of gap, with the lattice free, always had the measured sign, and a median error of 0.02 eV, or 18% (15 to 34% in the meta-GGAs). It missed our check on the differences between one host's dopants. The array's shape matters. For 147 dopants in two shapes of cell, scaled to one concentration, r²SCAN's change of gap differed by a median of 0.012 eV (28% of it), and for one in ten by over 0.04 eV, or more than its own size. The edges are the host's own, at Γ and at Γ, and each is the mean of any states that the dopant splits, at one k-point of the cell. Its own states, a split-off one or another valley may lie further into the gap."], "members": [{"member": "1.56% of the Sb sites (2.3×10²⁰ cm⁻³)", "note": "In r²SCAN, TASK and LAK its effect on the Fermi level is uncertain.", "r²SCAN": -0.101, "TASK": -0.095, "LAK": -0.113}, {"member": "3.12% of the Sb sites (4.5×10²⁰ cm⁻³)", "note": "In HSE06, r²SCAN, TASK and LAK its effect on the Fermi level is uncertain. In r²SCAN the gap is inverted.", "HSE06": -0.172, "r²SCAN": -0.148, "TASK": -0.138, "LAK": -0.162}, {"member": "6.25% of the Sb sites (9.0×10²⁰ cm⁻³)", "note": "In HSE06, r²SCAN, TASK and LAK its effect on the Fermi level is uncertain. In r²SCAN the gap is inverted. In HSE06, r²SCAN, TASK and LAK it mixes so much with the band that its mass is rough.", "HSE06": -0.263, "r²SCAN": -0.217, "TASK": -0.209, "LAK": -0.23}], "agreement": {"margin": 0.01, "all methods": {"on_each_member's_sign": {"agree": 3, "disagree": 0}, "on_each_pair's_order": {"agree": 3, "disagree": 0}}, "TASK against r²SCAN": {"on_each_member's_sign": {"agree": 3, "disagree": 0}, "on_each_pair's_order": {"agree": 3, "disagree": 0}, "mean_difference": 0.008, "mean_absolute_difference_as_percent_of_the_mean_size": 5.2, "mean_absolute_difference_in_changes_between_members_as_percent_of_their_mean_size": 3.4}, "LAK against r²SCAN": {"on_each_member's_sign": {"agree": 3, "disagree": 0}, "on_each_pair's_order": {"agree": 3, "disagree": 0}, "mean_difference": -0.013, "mean_absolute_difference_as_percent_of_the_mean_size": 8.4, "mean_absolute_difference_in_changes_between_members_as_percent_of_their_mean_size": 1.7}, "HSE06 against r²SCAN": {"on_each_member's_sign": {"agree": 2, "disagree": 0}, "on_each_pair's_order": {"agree": 1, "disagree": 0}, "mean_difference": -0.035, "mean_absolute_difference_as_percent_of_the_mean_size": 19.2, "mean_absolute_difference_in_changes_between_members_as_percent_of_their_mean_size": 31.9}}}, {"quantity": "the Fermi level's depth into the conduction band, in eV", "methods_and_checks": ["Plane-wave PAW calculations in VASP 6.6.1 (our patched build) of ordered supercells with the undoped lattice, on r²SCAN's structures (with rVV10 in a layered host), with no spin–orbit coupling. Our own script unfolds their bands onto the host's. The rise of the absorption edge, or of the Fermi level over the valence edge, missed our check: for 10 donors in oxides and GaN, HSE06's was always above the measured one, by a median of 0.24 eV, or 82%, and the meta-GGAs' by 0.23 to 0.29 eV. It had the right order in 39 of the 41 pairs of one lab's samples that differ by over 0.05 eV. Between two shapes of cell, for 120 donors and acceptors in r²SCAN, the dopant's effect on the Fermi level differed by a median of 0.006 eV (2% of its depth), and for one in ten by over 0.04 eV (9%). Its effect on the mass differed by under 4% of the mass for nine in ten."], "members": [{"member": "1.56% of the Sb sites (2.3×10²⁰ cm⁻³)", "note": "In r²SCAN, TASK and LAK its effect on the Fermi level is uncertain.", "TASK": 0.971, "LAK": 0.852}, {"member": "3.12% of the Sb sites (4.5×10²⁰ cm⁻³)", "note": "In HSE06, r²SCAN, TASK and LAK its effect on the Fermi level is uncertain. In r²SCAN the gap is inverted.", "HSE06": 1.115, "TASK": 1.076, "LAK": 1.001}, {"member": "6.25% of the Sb sites (9.0×10²⁰ cm⁻³)", "note": "In HSE06, r²SCAN, TASK and LAK its effect on the Fermi level is uncertain. In r²SCAN the gap is inverted. In HSE06, r²SCAN, TASK and LAK it mixes so much with the band that its mass is rough.", "HSE06": 1.219, "TASK": 1.186, "LAK": 1.083}]}, {"quantity": "the electrons' optical mass, in free electron masses", "methods_and_checks": ["Plane-wave PAW calculations in VASP 6.6.1 (our patched build) of ordered supercells with the undoped lattice, on r²SCAN's structures (with rVV10 in a layered host), with no spin–orbit coupling. Our own script unfolds their bands onto the host's. The masses missed our check against measured plasma energies: for 10 pairs of host and dopant, HSE06's median error was 32%, and the meta-GGAs' 19 to 34%. In HSE06, Mo in In₂O₃ got no mass, and counts as a miss. P in Ge was within 1%, Sn in In₂O₃ about 10% too light, C in GaAs 45% too heavy, and Nb in SrTiO₃ 65% too light. Two labs' masses for Al in ZnO themselves differ by a factor of 1.8. Between two shapes of cell, for 120 donors and acceptors in r²SCAN, the dopant's effect on the Fermi level differed by a median of 0.006 eV (2% of its depth), and for one in ten by over 0.04 eV (9%). Its effect on the mass differed by under 4% of the mass for nine in ten."], "members": [{"member": "1.56% of the Sb sites (2.3×10²⁰ cm⁻³)", "note": "In r²SCAN, TASK and LAK its effect on the Fermi level is uncertain.", "r²SCAN": 0.161, "TASK": 0.181, "LAK": 0.166}, {"member": "3.12% of the Sb sites (4.5×10²⁰ cm⁻³)", "note": "In HSE06, r²SCAN, TASK and LAK its effect on the Fermi level is uncertain. In r²SCAN the gap is inverted.", "HSE06": 0.179, "r²SCAN": 0.182, "TASK": 0.216, "LAK": 0.188}, {"member": "6.25% of the Sb sites (9.0×10²⁰ cm⁻³)", "note": "In HSE06, r²SCAN, TASK and LAK its effect on the Fermi level is uncertain. In r²SCAN the gap is inverted. In HSE06, r²SCAN, TASK and LAK it mixes so much with the band that its mass is rough.", "HSE06": 0.218, "r²SCAN": 0.224, "TASK": 0.233, "LAK": 0.23}], "agreement": {"margin": 0.02, "all methods": {"on_each_member's_sign": {"agree": 3, "disagree": 0}, "on_each_pair's_order": {"agree": 2, "disagree": 0, "too_close_to_tell": 1}}, "TASK against r²SCAN": {"on_each_member's_sign": {"agree": 3, "disagree": 0}, "on_each_pair's_order": {"agree": 2, "disagree": 0, "too_close_to_tell": 1}, "mean_difference": 0.021, "mean_absolute_difference_as_percent_of_the_mean_size": 11.1, "mean_absolute_difference_in_changes_between_members_as_percent_of_their_mean_size": 39.7}, "LAK against r²SCAN": {"on_each_member's_sign": {"agree": 3, "disagree": 0}, "on_each_pair's_order": {"agree": 3, "disagree": 0}, "mean_difference": 0.00567, "mean_absolute_difference_as_percent_of_the_mean_size": 3.0, "mean_absolute_difference_in_changes_between_members_as_percent_of_their_mean_size": 1.6}, "HSE06 against r²SCAN": {"on_each_member's_sign": {"agree": 2, "disagree": 0}, "on_each_pair's_order": {"agree": 1, "disagree": 0}, "mean_difference": -0.0045, "mean_absolute_difference_as_percent_of_the_mean_size": 2.2, "mean_absolute_difference_in_changes_between_members_as_percent_of_their_mean_size": 7.1}}}, {"quantity": "the electrons' optical mass over that of the undoped host's rigid bands with as many, less one, in %"}, {"quantity": "the rise of the vertical absorption edge with electrons, at the undoped lattice, in eV", "methods_and_checks": ["Plane-wave PAW calculations in VASP 6.6.1 (our patched build) of ordered supercells with the undoped lattice, on r²SCAN's structures (with rVV10 in a layered host), with no spin–orbit coupling. Our own script unfolds their bands onto the host's. None of these functionals has the carriers' dynamical screening, which narrows a real doped crystal's gap, and only the hybrid has part of their exchange. The rise of the absorption edge, or of the Fermi level over the valence edge, missed our check: for 10 donors in oxides and GaN, HSE06's was always above the measured one, by a median of 0.24 eV, or 82%, and the meta-GGAs' by 0.23 to 0.29 eV. It had the right order in 39 of the 41 pairs of one lab's samples that differ by over 0.05 eV."], "members": [{"member": "1.56% of the Sb sites (2.3×10²⁰ cm⁻³)", "note": "In r²SCAN, TASK and LAK its effect on the Fermi level is uncertain.", "TASK": 0.929, "LAK": 0.775}, {"member": "3.12% of the Sb sites (4.5×10²⁰ cm⁻³)", "note": "In HSE06, r²SCAN, TASK and LAK its effect on the Fermi level is uncertain. In r²SCAN the gap is inverted.", "HSE06": 0.996, "TASK": 1.004, "LAK": 0.885}, {"member": "6.25% of the Sb sites (9.0×10²⁰ cm⁻³)", "note": "In HSE06, r²SCAN, TASK and LAK its effect on the Fermi level is uncertain. In r²SCAN the gap is inverted. In HSE06, r²SCAN, TASK and LAK it mixes so much with the band that its mass is rough.", "HSE06": 1.029, "TASK": 1.067, "LAK": 0.919}]}, {"quantity": "the change in the gap once the lattice is free, in eV", "methods_and_checks": ["Plane-wave PAW calculations in VASP 6.6.1 (our patched build) of ordered supercells with the undoped lattice, on r²SCAN's structures (with rVV10 in a layered host), with no spin–orbit coupling. Our own script unfolds their bands onto the host's. None of these functionals has the carriers' dynamical screening, which narrows a real doped crystal's gap, and only the hybrid has part of their exchange. The gap's narrowing by carriers missed our check: for Si in β-Ga₂O₃ and Zn in GaAs, HSE06 gave only about 12% of that inferred from measurements, and the meta-GGAs about 5%. For 11 isovalent dopants in tetrahedral hosts and In₂O₃, HSE06's change of gap, with the lattice free, always had the measured sign, and a median error of 0.02 eV, or 18% (15 to 34% in the meta-GGAs). It missed our check on the differences between one host's dopants. The array's shape matters. For 147 dopants in two shapes of cell, scaled to one concentration, r²SCAN's change of gap differed by a median of 0.012 eV (28% of it), and for one in ten by over 0.04 eV, or more than its own size. The edges are the host's own, at Γ and at Γ, and each is the mean of any states that the dopant splits, at one k-point of the cell. Its own states, a split-off one or another valley may lie further into the gap. To that is added the undoped host's change of gap, in r²SCAN, under the strain that would free the doped cell."], "members": [{"member": "3.12% of the Sb sites (4.5×10²⁰ cm⁻³)", "note": "In HSE06, r²SCAN, TASK and LAK its effect on the Fermi level is uncertain. In r²SCAN the gap is inverted.", "HSE06": -0.15, "r²SCAN": -0.126, "TASK": -0.116, "LAK": -0.14}, {"member": "6.25% of the Sb sites (9.0×10²⁰ cm⁻³)", "note": "In HSE06, r²SCAN, TASK and LAK its effect on the Fermi level is uncertain. In r²SCAN the gap is inverted. In HSE06, r²SCAN, TASK and LAK it mixes so much with the band that its mass is rough.", "HSE06": -0.216, "r²SCAN": -0.171, "TASK": -0.163, "LAK": -0.184}], "agreement": {"margin": 0.01, "all methods": {"on_each_member's_sign": {"agree": 2, "disagree": 0}, "on_each_pair's_order": {"agree": 1, "disagree": 0}}, "r²SCAN against HSE06": {"on_each_member's_sign": {"agree": 2, "disagree": 0}, "on_each_pair's_order": {"agree": 1, "disagree": 0}, "mean_difference": 0.0345, "mean_absolute_difference_as_percent_of_the_mean_size": 18.9, "mean_absolute_difference_in_changes_between_members_as_percent_of_their_mean_size": 31.8}, "TASK against HSE06": {"on_each_member's_sign": {"agree": 2, "disagree": 0}, "on_each_pair's_order": {"agree": 1, "disagree": 0}, "mean_difference": 0.0435, "mean_absolute_difference_as_percent_of_the_mean_size": 23.8, "mean_absolute_difference_in_changes_between_members_as_percent_of_their_mean_size": 28.8}, "LAK against HSE06": {"on_each_member's_sign": {"agree": 2, "disagree": 0}, "on_each_pair's_order": {"agree": 1, "disagree": 0}, "mean_difference": 0.021, "mean_absolute_difference_as_percent_of_the_mean_size": 11.5, "mean_absolute_difference_in_changes_between_members_as_percent_of_their_mean_size": 33.3}}}, {"quantity": "the lattice's mean linear strain over the dopants' density, in Å³", "methods_and_checks": ["r²SCAN in VASP 6.6.1 (our patched build): the stress of an ordered supercell, relaxed at the undoped lattice, over the host's stiffness. Against measured lattices, for 17 dopants in Si, Ge, diamond, GaAs, GaSb and two oxides, the median error in the strain over the dopants' density was 0.25 Å³, or 9%, with every sign right, which passed our check. In those oxides, Nb's in SrTiO₃ was 1% too large, and Sn's in In₂O₃ 37% too small. It has no layered host. "], "members": [{"member": "3.12% of the Sb sites (4.5×10²⁰ cm⁻³)", "note": "In HSE06, r²SCAN, TASK and LAK its effect on the Fermi level is uncertain. In r²SCAN the gap is inverted.", "r²SCAN": -2.64}, {"member": "6.25% of the Sb sites (9.0×10²⁰ cm⁻³)", "note": "In HSE06, r²SCAN, TASK and LAK its effect on the Fermi level is uncertain. In r²SCAN the gap is inverted. In HSE06, r²SCAN, TASK and LAK it mixes so much with the band that its mass is rough.", "r²SCAN": -2.79}]}]}